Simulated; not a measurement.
{"formula": "FeCoRh4", "space_group": "P4/mmm", "property": "relaxed structure and formation energy", "method": {"name": "r²SCAN", "program": "dft", "known_error": "On magnetic metals in our tests, it missed measured formation enthalpies by 0.08 eV per atom and volumes by 2% on average. Its competing phases and elements may have used any of our builds. Put on one zero, their energies agreed within 0.13 meV per atom in nine of ten, but about one magnetic run in fifty ended in another state."}, "notes": ["A learned potential took the relaxation's first steps, and DFT finished it. No distortion of lower symmetry was looked for, except any that an order of spins or orbitals brings, so the crystal may be unstable against one.", "The hull is built from a list of measured and predicted phases of these elements, in the same method. Most of those were relaxed by a learned potential and then loosely by DFT, which in a few left the potential's cell as it was.", "In our tests the cohesive energies of 22 transition metals missed by 0.4 eV per atom on average, and a compound carries its elements' errors in proportion.", "The states at the Fermi level are averaged over about 0.1 eV.", "A label such as Rh1 counts that element's sites, in the structure's order.", "The formation energy is relative to ferromagnetic bcc Fe, ferromagnetic fcc Co (lower in r²SCAN than its usual form) and fcc Rh.", "Our list of phases has no other structure of this formula, so none was compared.", "r²SCAN puts the magnetic metals Cr, Fe and Co too low in energy beside many of their compounds, so one that has been made can seem unstable, most of all where that element is among its competing phases. In our tests, the formation energies of CoSb, Co₂P, Zr₂Co, HfCo₂, FeGe, FeSi and Cr₃Si lay about 0.1 to 0.2 eV per atom above measured ones, but those of Pt's alloys with Cr or Fe (CrPt₃, FePt, FePt₃ and Fe₃Pt) lay about as far below.", "The calculation leaves out spin–orbit coupling, which is strong on Rh, and can change or remove the moments, and with them the order and any gap.", "r²SCAN can give a metal moments that are too large, or that the real one lacks, and can choose the wrong order."], "values": {"formation_energy_eV_per_atom": -0.016, "energy_above_hull_meV_per_atom": 74, "cohesive_energy_eV_per_atom": 5.21, "band_gap_eV": 0.0, "states_at_fermi_level_per_eV_per_atom": 1.13, "unenhanced_sommerfeld_coefficient_mJ_per_K2_per_mol_of_atoms": 2.66, "density_g_per_cm3": 11.08, "volume_Å3_per_atom": 13.15, "magnetic_order": "antiferromagnetic", "kind_of_order_is_decided_in_this_method": true, "net_moment_μB_per_formula_unit": 0.0, "dimensions_of_bonding": 3, "is_polar": false, "nearest_neighbours_Å": {"Co–Rh": 2.57, "Fe–Rh": 2.58}, "neighbours": {"Fe": "8 Rh at 2.58 Å and 4 Fe at 2.70 Å [cuboctahedron]", "Co": "8 Rh at 2.57 Å and 4 Co at 2.70 Å [cuboctahedron]", "Rh1": "4 Co at 2.57 Å and 8 Rh (4 at 2.70 and 4 at 2.72 Å) [cuboctahedron]", "Rh2": "4 Fe at 2.58 Å and 8 Rh (4 at 2.70 and 4 at 2.72 Å) [cuboctahedron]"}, "lowest_mixture_of_other_formulas": [{"formula": "FeRh7", "space_group": "Fm-3m", "share_of_atoms": 0.476, "formation_energy_eV_per_atom": -0.065, "structure_is_from": "Alexandria"}, {"formula": "Co7Rh6", "space_group": "R-3m", "share_of_atoms": 0.309, "formation_energy_eV_per_atom": -0.029, "structure_is_from": "our own calculations"}, {"formula": "FeRh", "space_group": "Pm-3m", "share_of_atoms": 0.214, "formation_energy_eV_per_atom": -0.235, "structure_is_from": "the Materials Project"}], "energy_above_that_mixture_meV_per_atom": 74}, "structure": {"cell": {"a": 2.701, "c": 10.809}, "sites": [["Fe", "1a", 0, 0, 0], ["Co", "1d", 0.5, 0.5, 0.5], ["Rh", "2g", 0, 0, 0.3406], ["Rh", "2h", 0.5, 0.5, 0.1608]], "relaxed_in": "r²SCAN", "before_relaxation": {"source": "a calculated one from the Alexandria database", "space_group": "P4/mmm", "cell": {"a": 2.698, "c": 10.969}, "sites": [["Fe", "1a", 0, 0, 0], ["Co", "1d", 0.5, 0.5, 0.5], ["Rh", "2g", 0, 0, 0.3408], ["Rh", "2h", 0.5, 0.5, 0.1621]]}}, "run_times": {"relaxation_and_ground_state": ["The learned potential PET-OMat, first guess at the structure, which DFT may not use (6 atoms): 7 s on 4 vCPUs (AMD EPYC).", "r²SCAN single point, 11 runs: from 9 s (6 atoms, 392 k-points, spin-polarised, light settings) to 78 s (12 atoms, 200 k-points, spin-polarised, light settings) on 4 vCPUs, summing to 5.4 min.", "r²SCAN single point, 4 runs (24 atoms, spin-polarised): from 16 s (98 k-points, light settings) to 46 s (324 k-points) on 16 vCPUs (Intel Xeon), summing to 1.9 min.", "r²SCAN relaxation, 7 runs (spin-polarised): from 12 s (6 atoms, 484 k-points, 6 steps) to 72 s (24 atoms, 324 k-points, 6 steps) on 16 vCPUs (Intel Xeon), summing to 3.6 min.", "r²SCAN relaxation, 2 runs (6 atoms, spin-polarised, 5 steps): 1.9 min (484 k-points) and 5.6 min (1,176 k-points) on 16 vCPUs (Intel Xeon).", "r²SCAN single point, 2 runs (6 atoms, 1,176 k-points, spin-polarised): 82 s to 2.2 min each on 16 vCPUs (Intel Xeon).", "r²SCAN single point with band energies (24 atoms, 324 k-points, bands at 96 k-points, spin-polarised): 83 s on 16 vCPUs (Intel Xeon).", "Together these used 5.2 vCPU-hours."]}}